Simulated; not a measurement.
{"formula": "RbHI", "space_group": "C2/m", "property": "electric field gradients and quadrupole couplings", "method": {"name": "r²SCAN+rVV10", "program": "dft", "known_error": "In our tests on 74 crystals, 83 quadrupole couplings of various elements lay typically 10% from the measured ones, and within 25% four times in five, though small ones can be far off."}, "notes": ["The gradients are for atoms at rest. Vzz is the tensor's principal value of largest size. A coupling is the size of eQVzz/h, for the isotope's tabulated quadrupole moment Q (Stone, IAEA, INDC(NDS)-0833, 2021).", "Spin–orbit coupling is left out, which can move the gradients at and beside I. In our tests it moved some heavy elements' by next to nothing, and Bi's in Bi₂Se₃ by over half.", "Our tests had no ²H.", "The remaining notes are on the crystal's structure and ground state.", "The gap in r²SCAN+rVV10 is typically 20 to 30% too narrow, by our tests.", "With spin–orbit coupling a gap in r²SCAN+rVV10 is usually too narrow, so it needn't be nearer the real one than the gap without."], "structure": {"cell": {"a": 9.024, "b": 6.983, "c": 7.295, "beta": 93.57}, "sites": [["Rb", "4i", 0.2097, 0, 0.2538], ["H", "4i", 0.4728, 0, 0.5369], ["I", "4i", 0.1902, 0, 0.7558]], "relaxed_in": "r²SCAN+rVV10", "starting_structure": "a calculated one from the Alexandria database"}, "values": {"sites": {"Rb": {"Vzz_1e21_V_per_m2": 1.73, "asymmetry": 0.03, "isotope": "87Rb", "quadrupole_coupling_size_MHz": 5.6, "highest_NQR_line_MHz": 2.8}, "H": {"Vzz_1e21_V_per_m2": 3.03, "asymmetry": 0.04, "isotope": "2H", "quadrupole_coupling_size_MHz": 0.21, "highest_NQR_line_MHz": 0.159}, "I": {"Vzz_1e21_V_per_m2": -1.09, "asymmetry": 0.6, "Vzz_axis": "at 55° to the line to its nearest atom, an H", "isotope": "127I", "quadrupole_coupling_size_MHz": 18.1, "highest_NQR_line_MHz": 5.12}}}, "ground_state": {"method": "r²SCAN+rVV10", "program": "dft", "energy_above_hull_meV_per_atom": 43, "magnetic_order": "none"}, "notes_on_the_results": {"notes": ["By Löwdin's projections, I's p orbital along the axis of Vzz holds 1.93 electrons, and the two across it 1.92 each on average. These counts move charge from anions to cations, so they compare only between sites with like neighbours, and to about 0.03 electron. In our tests an imbalance of under 0.2 electron followed the gradient poorly."]}, "run_times": {"this_property": ["r²SCAN+rVV10 single point with electric field gradients (6 atoms, 192 k-points): 10 s on 4 vCPUs (AMD EPYC).", "r²SCAN+rVV10 single point (6 atoms, 192 k-points): 21 s on 4 vCPUs (Intel Xeon).", "Together these used 2.1 vCPU-minutes."]}}